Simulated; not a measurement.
{"formula": "NaY(PO4)F", "space_group": "C2/m", "property": "point defect", "of": {"defect": "Cl on O's site", "site": ["O", "4i", 0.2411, 0, 0.992]}, "method": {"name": "r²SCAN supercell at one k-point, searched from several starting structures in PBEsol, corrected for its size, and set against HSE06's band edges", "program": "VASP 6.6.1, with our DFT code for the band edges and the permittivity, and pydefect 0.10.1 for the correction"}, "notes": ["The remaining notes are on the crystal's structure and ground state.", "The gap in r²SCAN is typically 20 to 30% too narrow, by our tests."], "caution": "Some of these results are doubtful; see the notes after them.", "values": {"host_band_gap_eV": 7.52, "stable_charges": [1, -1], "transition_levels": [{"charges": "+1/-1", "above_valence_band_eV": 4.84, "below_conduction_band_eV": 2.67}], "formation_energy_with_fermi_level_at_valence_band_top_eV": {"+1": -1.1, "0": 4.14, "-1": 8.59}, "formation_energy_with_fermi_level_in_mid_gap_eV": 2.66, "growth_for_these_energies": {"favours_the_defect": "most", "chemical_potentials_from_elements_at_0_K_eV": {"Cl": -2.29, "O": -3.41}, "in_equilibrium_with": ["elemental P", "solid NaF from the Materials Project", "solid YPO₄ from the Materials Project", "solid NaCl from the Materials Project", "solid NaYF₄ from the Materials Project", "solid Na₄P₂O₇ from the Materials Project"]}, "capture_of_a_carrier": {"charge_before": -1, "captures": "hole", "zero_phonon_line_eV": 4.46, "relaxation_energy_eV": 1.88, "mean_phonon_energy_meV": 70, "huang_rhys_factor": 26.8, "classical_barrier_to_nonradiative_capture_eV": 0.89, "emission_peak_if_radiative_eV": 2.58, "emission_width_at_300_K_eV": 0.91}}, "structure": {"cell": {"a": 8.916, "b": 6.936, "c": 6.472, "beta": 105.99}, "sites": [["Na", "4g", 0, 0.205, 0], ["Y", "4i", 0.2172, 0, 0.6175], ["P", "4i", 0.346, 0, 0.2233], ["O", "4i", 0.2411, 0, 0.992], ["O", "4i", 0.4821, 0, 0.7744], ["O", "8j", 0.1938, 0.3243, 0.6544], ["F", "4i", 0.0192, 0, 0.3096]], "relaxed_in": "r²SCAN", "starting_structure": "a calculated one from the Materials Project"}, "ground_state": {"method": "r²SCAN", "program": "our DFT code", "energy_above_hull_meV_per_atom": 2, "magnetic_order": "none"}, "notes_on_the_results": {"notes": ["Charges from +1 to −1 were calculated, in a supercell of 64 atoms whose images lie 9.5 Å apart. There, at one mean-value k-point, away from Γ, VASP relaxed 13 defect structures with PBEsol, and then, with r²SCAN, the best at each charge that the defect held. A relaxation stops, often at its first step in the second functional, once it is predicted to gain under 4 meV more in the first or 8 meV in the second, and that gain is counted. One that runs out of steps may have up to 50 meV left. The size correction (after Kumagai and Oba) uses a static permittivity of 8.4 to 12.1 by axis. Of three sites it is on the one that is lowest at a charge of +1, by 0.53 and 0.73 eV in PBEsol. Its other charges were started only there, and on another site its levels may differ.", "Aligned by the mean electrostatic potential, HSE06's valence-band top lies 0.84 eV below r²SCAN's, and its conduction-band bottom 0.23 eV above r²SCAN's, whose gap is 6.44 eV with the supercell's settings. Unless it is said below, a deep level stays put while those edges move, so its depth changes by that edge's shift.", "The level (+1/−1) takes more than one electron at once (negative U), and there the charge 0 lies 0.39 eV higher.", "At a charge of +1, it has 1 P at 2.03 Å, 2 Na at 2.73 Å and 1 Y at 2.74 Å, where O had 1 P at 1.53 Å, 1 Y at 2.37 Å and 2 Na at 2.59 Å, and lies 0.3 Å off the site. At a charge of −1, it has 2 F at 2.61 to 3.03 Å, 1 Y at 2.62 Å, 4 Na at 2.69 to 2.89 Å, 6 O at 2.86 to 3.17 Å and 1 P at 3.01 Å, where O had 1 P at 1.53 Å, 1 Y at 2.37 Å, 6 O at 2.51 to 3.08 Å, 4 Na at 2.59 to 3.07 Å and 2 F at 2.59 to 3.22 Å, and lies 0.3 Å off the site, and one P atom has moved 1.4 Å away from the defect's site.", "These energies put the crystal 2 meV per atom above its competing phases of other formulas, which is within the functional's error, so it is taken as level with them, which narrows the chemical potentials' range or fixes them.", "At a charge of −1 the defect can capture a hole from the valence-band top, which frees 4.46 eV. The atoms then move, by 3.2 amu^½ Å in mass-weighted distance, and give 1.88 eV to phonons, so the emission peaks at 2.58 eV. Of that relaxation, 0.33 eV is the correction for the cell's size, mostly for the ions' polarisation beyond it. The motion and its forces are only those within the cell. By the forces that set off that motion, the phonons' mean energy is 70 meV, and so the Huang–Rhys factor is 27. That makes the band 0.85 eV wide at half its height in the cold, and 0.91 eV at 300 K. The two states' parabolas cross 0.89 eV up, which is the classical barrier to capture without light. Any error in HSE06's gap passes into these energies. This capture is at the level (0/−1), 4.46 eV above the valence-band top and 3.06 eV below the conduction-band bottom. That isn't among the levels above, since the state at a charge of 0 misses being stable by 0.39 eV where it comes nearest. In that state, with one unpaired electron and 41% of the atoms' spin on one P, it has 2 F at 2.59 to 3.09 Å, 1 Y at 2.60 Å, 4 Na at 2.63 to 2.94 Å, 1 P at 2.80 Å and 6 O at 2.82 to 3.14 Å, where O had 1 P at 1.53 Å, 1 Y at 2.37 Å, 6 O at 2.51 to 3.08 Å, 4 Na at 2.59 to 3.07 Å and 2 F at 2.59 to 3.22 Å, and lies 0.3 Å off the site, and one P atom has moved 1.2 Å away from the defect's site. Stiff modes rule the phonons' mean energy, so the Huang–Rhys factor is a lower bound. The hole is taken from its band's edge, though by this method it first traps itself in this crystal, by 1.09 eV, which would lower the zero-phonon line by as much. In our tests in GaN, this method's emission peaks were 0.15 to 0.9 eV too low.", "Cl₂, F₂ and O₂ are taken as no richer than at 1000 K and 1 bar, and all else is at 0 K. With the Fermi level less than 1.10 eV above the valence-band top its energy is below zero, so it would form until it had pushed the Fermi level back. The supercell's shape and volume were held, and the strain around this Cl reaches its images, so the formation energies may be too high or too low.", "Only the nearest neighbours are listed, so longer bonds may be left out. HSE06 often makes so wide a gap too narrow, by a few tenths of an eV or, in the widest, by over 2 eV, so levels may lie further from one edge or both than is given, and one just inside the true gap may be missed. The edges' error also passes into the formation energies of charged states, and of those with a shallow or localised carrier."], "on_the_method": {"known_error": "Twenty donors' levels were 0.15 eV from measured ones on average, but the seven deeper than 0.1 eV were 0.4 off and the worst 1.4; formation energies were 0.5 eV off for Schottky and Frenkel pairs, nearly all in halides, and a like calculation of neutral oxygen vacancies was 0.8 eV off."}}, "run_times": {"this_property": ["Our DFT code, r²SCAN single point (16 atoms, 48 k-points): 9 s on 4 vCPUs (Intel Xeon).", "Our DFT code, HSE06 single point with band energies (16 atoms, 30 k-points, bands at 2 k-points): 37 s on 16 vCPUs (Intel Xeon).", "Our DFT code, r²SCAN single point with band energies (16 atoms, 100 k-points, bands at 4 k-points): 13 s on 4 vCPUs (Intel Xeon).", "Our DFT code, r²SCAN DFPT Γ-point phonons, permittivity and Born charges with their ground state (16 atoms, 48 k-points, further k-points of its own for the field's response): 28 s on 16 vCPUs (AMD EPYC).", "pydefect, finite-size charge corrections, 13 runs: 2 to 3 s each on 4 vCPUs (Intel Xeon), summing to 28 s.", "Its runs, timed or not, include those on the perfect crystal, and any on an element, but not those behind its hull of competing phases."]}}